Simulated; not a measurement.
{"formula": "NaPb2IO6", "space_group": "Fm-3m", "property": "phonon spectrum", "method": {"name": "harmonic phonons by finite displacements in r²SCAN", "program": "Our DFT code for the forces and phonopy 4.13 for the interpolation, with our own scripts for the force constants and sums", "known_error": "In our tests of r²SCAN, 11 of 136 crystals with a measured structure had an imaginary mode, and in 7 crystals whose lowest mode was at 20i to 73i cm⁻¹, VASP's lay within 9 cm⁻¹ of it."}, "notes": ["The force constants are from frozen waves at 8 distinct wavevectors, on a superlattice that is at least 23 Å across.", "The LO–TO splitting is from Born charges and ε∞ found by perturbation theory in our DFT code with r²SCAN.", "The zone's boundary is listed only where a wave doubles the cell.", "The dispersion's lines are in the reciprocal axes of the conventional cell, and run from Γ up to the wave that doubles the primitive cell. At ζ = 0 the longitudinal modes have their shift for that direction.", "A negative frequency is an imaginary one.", "The vibrations are calculated without spin–orbit coupling, which can shift them with such heavy atoms.", "The remaining notes are on the crystal's structure and ground state.", "A real form can lie above another if it is made at high pressure or temperature. DFT can also misrank two forms, as r²SCAN puts rutile above anatase, and hcp Co above bcc.", "The gap in r²SCAN is typically 20 to 30% too narrow, by our tests.", "With spin–orbit coupling a gap in r²SCAN is usually too narrow, so it needn't be nearer the real one than the gap without."], "caution": "Some of these results are doubtful; see the notes after them.", "structure": {"cell": {"a": 8.165}, "sites": [["Na", "4a", 0, 0, 0], ["Pb", "8c", 0.25, 0.25, 0.25], ["I", "4b", 0.5, 0.5, 0.5], ["O", "24e", 0.2707, 0, 0]], "relaxed_in": "r²SCAN", "starting_structure": "a calculated one from the Materials Project"}, "values": {"has_imaginary_modes": true, "most_imaginary_frequency_cm-1": -148, "most_imaginary_at": "Γ", "highest_frequency_cm-1": 760, "optical_frequencies_at_gamma_cm-1": [-148, -148, -148, -70, -70, -70, 20, 20, 20, 245, 245, 245, 266, 266, 266, 381, 381, 381, 384, 384, 384, 657, 657, 709, 709, 709, 759], "frequencies_at_zone_boundary_cm-1": {"X": [-137, -80, -80, -44, -44, -16, 74, 74, 87, 87, 104, 144, 247, 247, 260, 271, 271, 272, 387, 387, 392, 392, 437, 467, 656, 707, 707, 720, 722, 753], "L": [-112, -112, -106, -49, -49, 43, 46, 46, 76, 76, 82, 158, 231, 259, 259, 269, 269, 270, 381, 381, 386, 386, 434, 450, 680, 680, 692, 692, 758, 759]}, "dispersion_cm-1": {"(ζ, 0, 0)": {"ζ = 0": [-148, -148, -148, -70, -70, 0, 0, 0, 20, 20, 20, 137, 245, 245, 245, 266, 266, 294, 381, 381, 381, 384, 384, 463, 657, 657, 709, 709, 751, 759], "ζ = 1/2": [-143, -113, -113, -48, -48, 14, 26, 26, 63, 63, 77, 161, 247, 247, 253, 268, 268, 271, 384, 384, 388, 388, 412, 463, 657, 681, 708, 708, 743, 759], "ζ = 1": [-137, -80, -80, -44, -44, -16, 74, 74, 87, 87, 104, 144, 247, 247, 260, 271, 271, 272, 387, 387, 392, 392, 437, 467, 656, 707, 707, 720, 722, 753]}, "(ζ, ζ, 0)": {"ζ = 0": [-148, -148, -148, -70, -70, 0, 0, 0, 20, 20, 20, 137, 245, 245, 245, 266, 266, 294, 381, 381, 381, 384, 384, 463, 657, 657, 709, 709, 751, 759], "ζ = 1/2": [-114, -108, -108, -33, 8, 20, 40, 47, 78, 79, 93, 149, 241, 251, 259, 269, 270, 270, 381, 386, 387, 389, 432, 455, 671, 679, 692, 711, 748, 758], "ζ = 1": [-137, -80, -80, -44, -44, -16, 74, 74, 87, 87, 104, 144, 247, 247, 260, 271, 271, 272, 387, 387, 392, 392, 437, 467, 656, 707, 707, 720, 722, 753]}, "(ζ, ζ, ζ)": {"ζ = 0": [-148, -148, -148, -70, -70, 0, 0, 0, 20, 20, 20, 137, 245, 245, 245, 266, 266, 294, 381, 381, 381, 384, 384, 463, 657, 657, 709, 709, 751, 759], "ζ = 1/4": [-130, -130, -129, -52, -52, 21, 21, 29, 51, 51, 69, 141, 239, 252, 252, 268, 268, 284, 383, 383, 383, 383, 406, 460, 666, 666, 703, 703, 754, 760], "ζ = 1/2": [-112, -112, -106, -49, -49, 43, 46, 46, 76, 76, 82, 158, 231, 259, 259, 269, 269, 270, 381, 381, 386, 386, 434, 450, 680, 680, 692, 692, 758, 759]}}, "density_of_states": {"bin_width_cm-1": 40, "percent_of_modes": [5, 9, 6, 3, 0, 1, 19, 0, 0, 14, 2, 4, 0, 0, 0, 0, 5, 9, 7], "percent_imaginary": 17.2}, "mean_frequency_cm-1": null, "zero_point_energy_meV_per_atom": null, "vibrational_entropy_J_per_K_mol_atoms": null, "isochoric_heat_capacity_J_per_K_mol_atoms": null}, "ground_state": {"method": "r²SCAN", "program": "our DFT code", "energy_above_hull_meV_per_atom": 31, "magnetic_order": "none"}, "notes_on_the_results": {"notes": ["There are imaginary modes at 8 of the 8 wavevectors that were calculated. The lowest calculated mode is 148i cm⁻¹ at Γ. It has 100% of its kinetic energy on O. O moves furthest. So the crystal would distort at 0 K, unless zero-point motion prevents it. Heat can make such a structure stable, which harmonic phonons can't show.", "The optical frequencies at Γ are without the shift of the longitudinal modes, which takes none above the highest.", "The sums over the modes don't count as values, since they need every mode to be real. With every imaginary mode, which is 17.2% of all, taken as a real one of the same size, the sums over the zone give a mean frequency of 305 cm⁻¹, a zero-point energy of 56.8 meV per atom, and at 298 K an entropy of 29.3 and a heat capacity of 19.9 J/(K·mol of atoms). The lowest gap in the spectrum runs from 162 to 231 cm⁻¹.", "The remaining notes are on the crystal's structure and ground state.", "The crystal lies 31 meV per atom above another structure of this formula, one from the Materials Project in space group P2_1/c."]}, "run_times": {"this_property": ["Our DFT code, r²SCAN single point, 13 runs: from 6 s (10 atoms, 4×4×4 k-mesh) to 27 s (20 atoms, 32 k-points) on 4 vCPUs (Intel Xeon), summing to 3.8 min.", "Our DFT code, r²SCAN single point, 27 runs (40 atoms, 16 k-points): 9 to 25 s each on 16 vCPUs, summing to 7.0 min.", "Our DFT code, r²SCAN DFPT permittivity and Born charges with their ground state (10 atoms, 4×4×4 k-mesh, further k-points of its own for the field's response): 15 s on 4 vCPUs (Intel Xeon).", "phonopy, phonon spectrum and thermal properties from given force constants (10 atoms): 2 s on 4 vCPUs (Intel Xeon).", "phonopy, phonon density of states from given force constants (10 atoms): 3 s on 4 vCPUs (Intel Xeon).", "phonopy, phonon dispersion from given force constants (10 atoms): 2 s on 4 vCPUs (Intel Xeon).", "Together these used 2.1 vCPU-hours."]}}